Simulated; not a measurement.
{"formula": "Mg4AgIn3", "space_group": "P4/mmm", "property": "relaxed structure and formation energy", "method": {"name": "r²SCAN", "program": "dft", "known_error": "On alloys and other crystals with few anions or none in our tests, it missed measured formation enthalpies by 0.05 eV per atom and volumes by 1.5% on average. Its competing phases and elements may have used any of our builds. Put on one zero, their energies agreed within 0.13 meV per atom in nine of ten, but about one magnetic run in fifty ended in another state."}, "notes": ["A learned potential took the relaxation's first steps, and DFT finished it. No distortion of lower symmetry was looked for, except any that an order of spins or orbitals brings, so the crystal may be unstable against one.", "The hull is built from a list of measured and predicted phases of these elements, in the same method. Most of those were relaxed by a learned potential and then loosely by DFT, which in a few left the potential's cell as it was.", "In our tests the cohesive energies of 22 transition metals missed by 0.4 eV per atom on average, and a compound carries its elements' errors in proportion.", "The states at the Fermi level are averaged over about 0.1 eV.", "A label such as Mg1 counts that element's sites, in the structure's order.", "The formation energy is relative to hcp Mg, fcc Ag and tetragonal In.", "Our list of phases has no other structure of this formula, so none was compared."], "values": {"formation_energy_eV_per_atom": -0.142, "energy_above_hull_meV_per_atom": 12, "cohesive_energy_eV_per_atom": 2.26, "band_gap_eV": 0.0, "states_at_fermi_level_per_eV_per_atom": 0.37, "unenhanced_sommerfeld_coefficient_mJ_per_K2_per_mol_of_atoms": 0.87, "density_g_per_cm3": 5.28, "volume_Å3_per_atom": 21.59, "magnetic_order": "none", "dimensions_of_bonding": 3, "is_polar": false, "nearest_neighbours_Å": {"Mg–Ag": 2.85, "Mg–In": 3.15}, "neighbours": {"Mg1": "4 Ag at 2.85 Å, 4 In at 3.16 Å and 4 Mg at 3.25 Å", "Mg2": "8 In (4 at 3.15 and 4 at 3.16 Å) and 4 Mg at 3.25 Å [cuboctahedron]", "Ag": "8 Mg at 2.85 Å and 4 Ag at 3.25 Å [distorted cuboctahedron]", "In1": "8 Mg at 3.15 Å and 4 In at 3.25 Å [cuboctahedron]", "In2": "8 Mg at 3.16 Å and 4 In at 3.25 Å [cuboctahedron]"}, "shortest_distances_of_other_pairs_Å": {"Ag–In": 3.87}, "lowest_mixture_of_other_formulas": [{"formula": "MgIn", "space_group": "P4/mmm", "share_of_atoms": 0.75, "formation_energy_eV_per_atom": -0.136, "structure_is_from": "the Materials Project"}, {"formula": "MgAg", "space_group": "Pm-3m", "share_of_atoms": 0.25, "formation_energy_eV_per_atom": -0.212, "structure_is_by_analogy": true}], "energy_above_that_mixture_meV_per_atom": 12}, "structure": {"cell": {"a": 3.248, "c": 16.376}, "sites": [["Mg", "2g", 0, 0, 0.1034], ["Mg", "2g", 0, 0, 0.3683], ["Ag", "1c", 0.5, 0.5, 0], ["In", "1d", 0.5, 0.5, 0.5], ["In", "2h", 0.5, 0.5, 0.2362]], "relaxed_in": "r²SCAN", "before_relaxation": {"source": "a calculated one from the Alexandria database", "space_group": "P4/mmm", "cell": {"a": 3.242, "c": 16.906}, "sites": [["Mg", "2g", 0, 0, 0.1043], ["Mg", "2g", 0, 0, 0.3672], ["Ag", "1c", 0.5, 0.5, 0], ["In", "1d", 0.5, 0.5, 0.5], ["In", "2h", 0.5, 0.5, 0.236]]}}, "notes_on_the_results": {"notes": ["The relaxed crystal is itself among the listed phases, one from Alexandria.", "No moments survive from a start with parallel spins."]}, "run_times": {"relaxation_and_ground_state": ["The learned potential PET-MAD, first guess at the structure, which DFT may not use (8 atoms): 10 s on 4 vCPUs (AMD EPYC).", "r²SCAN single point, 4 runs (8 atoms): from 7 s (256 k-points, light settings) to 13 s (484 k-points) on 4 vCPUs (AMD EPYC), summing to 40 s.", "r²SCAN relaxation (8 atoms, 256 k-points, 4 steps): 21 s on 4 vCPUs (AMD EPYC).", "r²SCAN single point with band energies (8 atoms, 288 k-points, bands at 141 k-points): 10 s on 16 vCPUs (AMD EPYC).", "Together these used 7.4 vCPU-minutes."]}}